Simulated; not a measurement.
{"formula": "Sr3Ca5Mn5Ti3O24", "space_group": "P1", "property": "orbital make-up of the electronic states", "method": {"name": "r²SCAN+U (U = 1.7 eV on Mn and 1.4 eV on Ti), with Löwdin's projections of the states", "program": "our DFT code", "known_error": "In our tests on eleven compounds of Cr to Ni, VASP's U, which acts on other orbitals than our DFT code's, gave the d states 1 to 9 points more of the valence edge, in one made the lowest empty state another band's, and moved the d states' centre up by up to 0.4 eV and the anion's p down by up to 0.6 in the five where those were compared, while another choice of orbitals often changes a share by 10 to 60% of itself."}, "notes": ["Our DFT code projects the states on free atoms' orbitals, made orthogonal by Löwdin's method, and our own script averages over energy, so counts and shares are approximate.", "A shell's centre is the mean energy of the middle 80% of its filled states, over all its element's atoms, and its marks are the means around their 10% and 90% points. Its count includes its share of the bonds, so a formally empty shell has one too.", "What a shell has below the lowest energy that is counted, as in the 2s bands of N, O and F, is left out, so its count can be short.", "Energies are from the valence-band top, and states are counted down to −12 eV. A shell may have gaps between its marks, so its centre is a mean and needn't be a level. Weight in a distant band can pull a mark far out, and the centre too.", "The U lowers the filled states of the shell that it acts on and raises the empty ones, so these figures depend on its size.", "The shares of the highest filled and the lowest empty state are means over any states that are degenerate with them. Those within 0.3 eV can differ, since a flatter band nearby can outweigh that state.", "The rest of the states lies in shells that aren't named, such as most elements' outer s, or in no orbital, as between the atoms. Most metals' empty p shells aren't projected on, so their neighbours' counts and shares take in part of that weight.", "The empty d shells of Sr and Ca are projected on for the shares, and not for the counts.", "The d shells of Sr and Ca are wide enough to take in part of the neighbours' states, so their weight in the filled states can be too high.", "The remaining notes are on the crystal's structure and ground state.", "In our tests on oxides, the gap in r²SCAN with a U missed measured ones by 0.5 eV on average, and was about as often too wide as too narrow.", "r²SCAN+U can choose the wrong magnetic order, or give one to a crystal that really has none."], "caution": "The crystal's structure or ground state is in some doubt; see the notes after the results.", "values": {"filled_shells": {"Mn 3d": {"electrons_per_atom": 4.8, "centre_eV": -4.0, "lower_mark_eV": -5.3, "upper_mark_eV": -1.0}, "Ti 3d": {"electrons_per_atom": 1.9, "centre_eV": -3.21, "lower_mark_eV": -4.6, "upper_mark_eV": -1.3}, "O 2p": {"electrons_per_atom": 5.1, "centre_eV": -2.22, "lower_mark_eV": -4.7, "upper_mark_eV": -0.4}}, "shares_within_0.3_eV_of_the_valence_band_top_percent": {"O 2p": 94, "Mn 3d": 2, "Ca 3d": 1, "Sr 4d": 1, "the rest": 1}, "shares_within_0.3_eV_of_the_conduction_band_bottom_percent": {"Mn 3d": 73, "O 2p": 17, "Ti 3d": 1, "the rest": 8}, "shares_of_the_highest_filled_state_percent": {"O 2p": 95, "Mn 3d": 2, "Ca 3d": 1, "Sr 4d": 1, "the rest": 1}, "shares_of_the_lowest_empty_state_percent": {"Mn 3d": 78, "O 2p": 13, "the rest": 8}, "other_spins_edge_below_the_valence_band_top_eV": 0.04, "other_spins_edge_above_the_conduction_band_bottom_eV": 0.0, "top_and_bottom_have_opposite_spins": false}, "structure": {"cell": {"a": 7.589, "b": 7.586, "c": 7.584, "alpha": 90.02, "beta": 90, "gamma": 89.99}, "sites": [["Sr", "1a", 0, 0, 0], ["Sr", "1a", -0.0014, 1.0008, 0.5011], ["Sr", "1a", 0.4885, -0.0015, 0.9969], ["Ca", "1a", 0.0249, 0.4976, 0.4851], ["Ca", "1a", 0.0191, 0.4966, 0.9766], ["Ca", "1a", 0.5117, 0.4951, 0.9772], ["Ca", "1a", 0.4895, -0.0004, 0.5092], ["Ca", "1a", 0.5103, 0.4964, 0.4805], ["Mn", "1a", 0.2545, 0.2524, 0.2428], ["Mn", "1a", 0.2548, 0.2518, 0.742], ["Mn", "1a", 0.2547, 0.7437, 0.2428], ["Mn", "1a", 0.2547, 0.7442, 0.7423], ["Mn", "1a", 0.751, 0.2506, 0.7404], ["Ti", "1a", 0.7529, 0.2519, 0.2439], ["Ti", "1a", 0.7513, 0.7444, 0.7398], ["Ti", "1a", 0.7533, 0.7443, 0.2437], ["O", "1a", 0.2273, 0.2323, -0.0074], ["O", "1a", 0.2119, 0.498, 0.2239], ["O", "1a", 0.2726, 0.4978, 0.7731], ["O", "1a", 0.2223, 0.7642, -0.0072], ["O", "1a", 0.2835, 0.2778, 0.4938], ["O", "1a", 0.2431, 0.9987, 0.7202], ["O", "1a", 0.2883, 0.7189, 0.4935], ["O", "1a", 0.2867, 0.9986, 0.2687], ["O", "1a", 0.498, 0.2863, 0.2169], ["O", "1a", 0.4977, 0.7095, 0.2121], ["O", "1a", 0.4981, 0.7593, 0.7716], ["O", "1a", 0.502, 0.2343, 0.7697], ["O", "1a", 0.7686, 0.0022, 0.7733], ["O", "1a", 0.7209, 0.2106, 0.4973], ["O", "1a", 0.7172, 0.7846, 0.4933], ["O", "1a", 0.7337, 0.999, 0.2118], ["O", "1a", 0.776, 0.291, 0.9887], ["O", "1a", 0.7282, 0.4938, 0.7039], ["O", "1a", 0.7768, 0.4977, 0.2941], ["O", "1a", 0.7795, 0.7064, -0.0074], ["O", "1a", 1.0043, 0.276, 0.714], ["O", "1a", 1.0082, 0.2278, 0.2662], ["O", "1a", 1.0082, 0.7692, 0.2709], ["O", "1a", 1.008, 0.7236, 0.7124]], "relaxed_in": "r²SCAN+U (U = 1.7 eV on Mn and 1.4 eV on Ti)", "starting_structure": "a calculated one from the Materials Project"}, "ground_state": {"method": "r²SCAN+U", "program": "our DFT code", "energy_above_hull_meV_per_atom": 25, "magnetic_order": "ferrimagnetic"}, "notes_on_the_results": {"notes": ["The remaining notes are on the crystal's structure and ground state.", "The crystal's relaxation moved far from the starting structure.", "In rougher runs, whose k-points may differ, another magnetic order lies only 2.6 meV per Mn above the one that is given, and has a gap in r²SCAN+U that is about 0.3 eV narrower."]}, "run_times": {"this_property": ["Our DFT code, r²SCAN+U single point with density of states, 2 runs (40 atoms, 4×4×4 k-mesh, 8×8×8 k-mesh for the density of states, spin-polarised): 32 min each on 16 vCPUs (Intel Xeon).", "Of these, the runs added for the analysis of the shells (methods run: r²SCAN+U) used 8.5 vCPU-hours.", "Of these, the runs added for the analysis of the band edges (methods run: r²SCAN+U) used 8.6 vCPU-hours.", "A calculation may also rest on runs that weren't added for it."]}}